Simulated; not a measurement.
{"formula": "FeSi4P4", "space_group": "P1", "property": "point defect", "of": {"defect": "Fe vacancy"}, "method": {"name": "HSE06 supercell at one k-point, with the atoms held where r²SCAN left them after a search in PBEsol, and corrected for its size", "program": "VASP 6.6.1, with our DFT code for the band gap and the permittivities, and pydefect 0.10.1 for the correction"}, "notes": ["Charges from +2 to −2 were calculated, in a supercell of 63 atoms whose images lie 9.5 Å apart. There, at one mean-value k-point, away from Γ, VASP relaxed 15 defect structures with PBEsol, and then, with r²SCAN, the best at each charge that the defect held. A relaxation stops, often at its first step in the second functional, once it is predicted to gain under 4 meV more in the first or 8 meV in the second, and that gain is counted. One that runs out of steps may have up to 50 meV left. The size correction (after Kumagai and Oba) uses a static permittivity of 16.7 to 20.0 by axis.", "HSE06 may make the gap of a non-magnetic compound of Fe far too wide, as it does pyrite's by over 1 eV, so levels may lie nearer one edge or both than is given.", "The remaining notes are on the crystal's structure and ground state.", "The gap in r²SCAN is typically 20 to 30% too narrow, by our tests."], "caution": "Some of these results are doubtful; see the notes after them.", "values": {"host_band_gap_eV": 1.87}, "structure": {"cell": {"a": 4.873, "b": 5.545, "c": 6.06, "alpha": 85.34, "beta": 68.37, "gamma": 70.39}, "sites": [["Fe", "1a", 0, 0, 0], ["Si", "1a", 0.2385, 0.3382, 0.431], ["Si", "1a", 0.3458, 0.5999, 0.8853], ["Si", "1a", 0.681, 0.7771, 0.2165], ["Si", "1a", 0.8473, 0.9715, 0.6973], ["P", "1a", 0.1568, 0.0112, 0.3092], ["P", "1a", 0.3296, 0.2194, 0.7686], ["P", "1a", 0.6341, 0.3998, 0.1177], ["P", "1a", 0.7637, 0.6423, 0.5646]], "relaxed_in": "r²SCAN", "starting_structure": "a calculated one from the Materials Project"}, "ground_state": {"method": "r²SCAN", "program": "our DFT code", "energy_above_hull_meV_per_atom": 0, "magnetic_order": "none"}, "notes_on_the_results": {"notes": ["VASP then ran HSE06 on three of the defect's structures and on the perfect cell, with the atoms held. Those are the states that were stable in r²SCAN or might become so, and the hybrid hasn't tested any other charge. The valence-band top is the perfect cell's highest level, moved by r²SCAN's step from its k-point to the true top, and the gap of 1.9 eV is HSE06's by our DFT code.", "As the Fermi level rises through the gap, the defect's charge goes from 0 to −1, then −2. (0/−1) lies 1.41 eV above the valence-band top and 0.46 eV below the conduction-band bottom. (−1/−2) lies 1.68 eV above the valence-band top and 0.19 eV below the conduction-band bottom. No positive state was found to be stable in the gap.", "Counting from the valence-band top, the study from r²SCAN's energies, in the same gap, has (0/−1) at 1.45 eV; (−1/−2) at 1.74 eV.", "At a charge of 0, its 3 nearest Si (at first 2.26 Å away) move by up to 0.2 Å outwards and 0.1 Å inwards, and its 3 nearest P (at first 2.28 to 2.32 Å away) move about 0.05 Å outwards. At a charge of −1, with one unpaired electron and 40% of the atoms' spin on two Si, its 3 nearest Si (at first 2.26 Å away) move by under 0.05 Å on average, and its 3 nearest P (at first 2.28 to 2.32 Å away) move about 0.1 Å outwards. At a charge of −2, its 3 nearest Si (at first 2.26 Å away) move about 0.05 Å inwards, and its 3 nearest P (at first 2.28 to 2.32 Å away) move about 0.1 Å outwards.", "That near the conduction-band bottom, and at so high a charge, (−1/−2) may not lie in the gap at all, given the error of the correction for the cell's size."], "on_the_method": {"known_error": "This sort of defect wasn't checked systematically, but donors' levels deeper than 0.1 eV were 0.3 eV from measured ones on average, and anion vacancies' 0.5 eV."}}, "run_times": {"this_property": ["Our DFT code, r²SCAN single point (9 atoms, 75 k-points): 10 s on 4 vCPUs (Intel Xeon 6975P-C).", "Our DFT code, HSE06 single point with band energies (9 atoms, 120 k-points, bands at 8 k-points): 3.6 min on 16 vCPUs (AMD EPYC).", "Our DFT code, r²SCAN single point with band energies (9 atoms, 150 k-points, bands at 4 k-points): 14 s on 4 vCPUs (Intel Xeon 6975P-C).", "Our DFT code, r²SCAN DFPT Γ-point phonons, permittivity and Born charges with their ground state (9 atoms, 120 k-points, further k-points of its own for the field's response): 60 s on 16 vCPUs (AMD EPYC).", "pydefect, finite-size charge corrections, 18 runs: 1 to 4 s each on 4 vCPUs (AMD EPYC), summing to 26 s.", "Its runs, timed or not, include those on the perfect crystal, and the semilocal search for the defect's structures."]}}